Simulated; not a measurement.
{"title": "XeF₂ breaking its Xe–F bond, on bare TaC(100)", "sort": "an etchant's dissociation", "process": "chemical etching, by neutral molecules or atoms in a vacuum, with no ions, light or solvent", "equation": "the surface + XeF₂(g) → 2 F (each on 1 Ta) + Xe (resting on 1 Ta)", "notation": "A star marks an atom that is bound to the rest of the solid, a dot a dangling bond, and (g) one molecule or atom in the gas.", "surface": "bare TaC(100).", "molecules": ["XeF₂, xenon difluoride"], "series": [{"series": "A molecule breaks one of its bonds on a bare surface (the surface: bare TaC(100))", "what_changes": "the etchant", "here": "XeF₂"}, {"series": "A molecule breaks one of its bonds on a bare surface (the etchant: XeF₂)", "what_changes": "the surface and its site", "here": "bare TaC(100)"}], "method": {"slab": "The slab was cut from the bulk crystal, with 4 atomic layers. The lowest 2 are held at the bulk's places. For this record DFT relaxed all but the 52 held atoms of the slab's 104 (Ta₅₂C₅₂), in a periodic cell of 11.35 by 11.35 Å at 90° (1.29 nm²) that is 25 Å high.", "dft": "Plane-wave PAW DFT, with a cutoff of 570 eV (around which the plane waves fade out), a 4×4 mesh of k-points shifted from Γ by 0.5 and 0.5 of a step, Gaussian smearing of 0.2 eV and a dipole correction. Each gas is one molecule in a box, at the same cutoff. Structures were converged on r²SCAN+rVV10's own forces, to 0.03 eV/Å unless a doubt says otherwise, by our optimiser, in which a learned potential only chooses the next point. Each energy is then a single point with a search for lower electronic states, magnetic ones included. The values in rev-vdW-DF2 and RPBE are such single points on r²SCAN+rVV10's structures, and not those methods' own minima or saddles. RPBE has no dispersion term, so can put a state that dispersion binds, as it does a large adsorbed molecule, far too high.", "search": "Paths were searched with the potential PET-MAD (PET-MAD-S 1.6, learned from r²SCAN without spin), with D3(BJ) added. From 1 choice of reacting atoms it relaxed 80 poses with the bonds half made, tried to climb from 6 of them to saddles, and drove the bonds from 10 other starts, and found 10 paths, repeats included. One of the lowest paths was then tried in DFT. A lower path, or another reaction altogether, may exist. Any barrier between the gas and the path's start wasn't searched for in DFT. Beside those counts, a second search from 22 new starts, with another learned potential, offered DFT no further path. The lowest product was sought from poses of the whole gas, and then by 319 relaxations in another learned potential, with the fragments set down at random sites or as in like cases' products. DFT relaxed 1 of the forms that those searches gave. The times that are listed leave out those searches' runs on the potentials.", "zero_point_terms": "They are harmonic, from the vibrations of 9 atoms at and around the reacting bonds, with all the others held."}, "known_errors": ["This sort of step hasn't been checked against measurements. Where 17 saddles from the same search were set against experiments, mostly for small molecules on silicon and metals, r²SCAN+rVV10's energy from the gas was off by 0.38 eV on average (70% of their mean size), and too low in 16. In a related check of 14 measured bonds of H, O, Cl and I atoms to metals, r²SCAN+rVV10 overbound by a mean 12% (28% in the four with a halogen), where RPBE erred by 5%.", "In a random 44 steps with a whole barrier, a harder search from another seed moved that by a mean 0.04 eV (3%), and lowered no highest saddle by over 0.05 eV, but in two it found only a barrier 0.3 or 0.5 eV (5 or 48%) higher. Of eight with a partial or stray path, it lowered one by 1.05 eV (75% of those barriers' mean). Of 11 with no barrier, it gave a saddle in one. ", "Energies are electronic ones, extrapolated to no smearing, with no zero-point, thermal or entropy terms and no spin–orbit coupling. They hold for this slab and coverage, and the slab's size wasn't varied for this case."], "reacting_bonds": {"mechanism_searched": "One Xe–F bond parts. The halves were drawn towards open atoms of the surface, but are free to end anywhere, or to part further.", "site_and_mechanism": "with only F drawn to Ta", "bonds_to_break": ["F106–Xe105"], "pairs_that_the_search_drew_together": ["Ta79–F106"]}, "outcome": "No barrier was found along this path. DFT followed it downhill to the reacted state. It starts 0.37 eV below the reactants apart, with the gas's nearest atom 3.5 Å from one of the surface's. The lowest product found with no other bond of the gas parted is F (on 1 Ta) + XeF (on 1 Ta).", "values": [{"quantity": "barrier from the path's start to its end", "definition": "No saddle was found, in r²SCAN+rVV10. The other methods didn't test that.", "eV": {"r²SCAN+rVV10": 0.0}}, {"quantity": "reaction energy", "definition": "The energy of the path's end less that of the reactants apart. It's negative where the step releases energy. The product is the minimum in which this path ends, and may not be the lowest.", "eV": {"r²SCAN+rVV10": -8.07, "rev-vdW-DF2": -7.31, "RPBE": -6.66}, "agreement": "The slab's 2 methods with dispersion agree on the sign, and span 0.76 eV, or 9% of r²SCAN+rVV10's value. RPBE, without dispersion, has the same sign as r²SCAN+rVV10.", "zero_point_term_to_add_eV": {"r²SCAN+rVV10": 0.04}}, {"quantity": "reaction energy to the lowest product found, with no further reaction", "definition": "The energy of the same bond's splitting, to the lowest product of a separate search over sites and conformers, which a learned potential proposed and DFT relaxed. No path to that product was calculated. This case's series take this value. In it Xe105 is bonded to F107 and Ta82; F106 is bonded to Ta79. The path's own product is lower, but has reacted further.", "eV": {"r²SCAN+rVV10": -4.13, "rev-vdW-DF2": -3.72, "RPBE": -3.31}, "agreement": "The slab's 2 methods with dispersion agree on the sign, and span 0.41 eV, or 10% of r²SCAN+rVV10's value. RPBE, without dispersion, has the same sign as r²SCAN+rVV10."}], "states": {"about": "All of these are r²SCAN+rVV10's, unless a key names another method. An atom's number is its place in the cell, and a bonded neighbour is any atom within about 1.3 times the sum of the covalent radii, which at a saddle can be a mere contact. Energies count from the surface before the step, with any arriving gas far away. Where a molecule has no bound empty level, its LUMO is a state of its box. A d band's centre is taken from 10 eV below the Fermi level to 5 eV above. The dipole is the whole cell's, and is positive where its positive end is on top.", "in_order": [{"state": "the surface before the step", "is": "a minimum", "bonded_neighbours_Å": {"Ta79": "C66 2.07, C104 2.23, C101 2.23, C92 2.23, C102 2.23"}, "bader_charges_e": {"Ta79": 1.97}, "work_function_eV": 3.61, "d_band_centres_from_the_fermi_level_eV": {"Ta79": 0.15}, "dipole_e_Å": -0.22}, {"state": "the arriving gas", "is": "a molecule of XeF₂", "lengths_Å": {"F106–Xe105": 1.99}, "bonded_neighbours_Å": {"Xe105": "F106 1.99, F107 1.99", "F106": "Xe105 1.99"}, "bader_charges_e": {"Xe105": 1.21, "F106": -0.6}, "homo_lumo_gap_eV": {"r²SCAN+rVV10": 4.71}}, {"state": "the path's start", "is": "no minimum, but the point from which DFT's free relaxation began, as the potential's search placed it", "energy_eV": -0.37, "lengths_Å": {"F106–Xe105": 2.1, "Ta79–F106": 3.47}}, {"state": "the path's end", "is": "a minimum", "energy_eV": -8.07, "lengths_Å": {"F106–Xe105": 3.38, "Ta79–F106": 1.91}, "bonded_neighbours_Å": {"Ta79": "F106 1.91, C102 2.23, C101 2.24, C104 2.24, C92 2.24, C66 2.33", "Xe105": "Ta83 3.27", "F106": "Ta79 1.91"}, "bader_charges_e": {"Ta79": 2.35, "Xe105": 0.04, "F106": -0.7, "sum over the atoms from the gas": -1.37}, "work_function_eV": 4.03, "dipole_e_Å": -0.52, "other_bonds_since_the_reactants": "Ta82–F107 and Ta83–Xe105 formed, and Xe105–F107 parted"}]}, "structures": {"about": "Positions in Å of the reacting groups and the atoms that hold them, with the vacuum along +z. The minima and saddles are r²SCAN+rVV10's. The slab is periodic in its plane, so two bonded atoms may be printed a cell apart.", "the path's start": "C66 9.60 8.73 10.49; Ta79 9.60 8.74 12.58; Ta82 10.48 4.37 12.55; Ta83 12.23 6.99 12.55; C92 11.79 9.17 12.72; C101 7.42 8.30 12.71; C102 9.17 10.92 12.71; C104 10.04 6.55 12.73; Xe105 10.14 7.50 17.37; F106 9.42 8.95 16.04; F107 10.84 6.07 18.70", "the path's end": "C66 9.61 8.73 10.49; Ta79 9.60 8.74 12.82; Ta82 10.47 4.36 12.82; Ta83 12.24 6.99 12.57; C92 11.80 9.18 12.69; C101 7.41 8.30 12.69; C102 9.17 10.93 12.69; C104 10.04 6.55 12.67; Xe105 12.27 6.99 15.84; F106 9.61 8.74 14.72; F107 10.48 4.36 14.72"}, "run_times": ["search for the step's paths with the learned potential PET-MAD and D3(BJ) (107 atoms): 1,102 s on 16 vCPUs (AMD EPYC).", "starts for a second search with the learned potential PET-MAD and D3(BJ) (107 atoms): 569 s on 8 vCPUs (AMD EPYC).", "searches for saddles and their ends with a learned potential, and not DFT (107 atoms): 9 s on one shared H100.", "r²SCAN+rVV10 relaxation, with the learned potential PET-MAD choosing the steps, 2 runs (104 to 107 atoms): 489 to 1,693 s each on 32 vCPUs (AMD EPYC 9755, Intel Xeon).", "r²SCAN+rVV10 single point, with a search for lower electronic states, 3 runs (104 to 107 atoms): 1,342 to 2,350 s each on 32 vCPUs (AMD EPYC, AMD EPYC 9755).", "r²SCAN+rVV10 relaxation of a molecule in the DFT code, with the learned potential PET-MAD choosing the steps (3 atoms): 23 s on 8 vCPUs (AMD EPYC).", "r²SCAN+rVV10 single point of a molecule in the DFT code, with a search for lower electronic states (3 atoms): 21 s on 8 vCPUs (AMD EPYC).", "r²SCAN+rVV10 search for saddles and their ends in the DFT code, with the learned potential PET-MAD choosing the steps (107 atoms): 2,909 s on 32 vCPUs (Intel Xeon).", "a run of the DFT code that needed more memory (107 atoms): 1,350 s on 32 vCPUs (AMD EPYC 9755).", "r²SCAN+rVV10 single point, with a search for lower electronic states (107 atoms): 1,246 s on 60 vCPUs (Intel Xeon).", "rev-vdW-DF2 single point, with a search for lower electronic states, 3 runs (104 to 107 atoms): 906 to 994 s each on 32 vCPUs (AMD EPYC 9755, Intel Xeon).", "RPBE single point, with a search for lower electronic states, 3 runs (104 to 107 atoms): 636 to 885 s each on 32 vCPUs (AMD EPYC, AMD EPYC 9755, Intel Xeon).", "rev-vdW-DF2 single point of a molecule in the DFT code, with a search for lower electronic states (3 atoms): 26 s on 8 vCPUs (Intel Xeon).", "RPBE single point of a molecule in the DFT code, with a search for lower electronic states (3 atoms): 15 s on 8 vCPUs (Intel Xeon).", "r²SCAN+rVV10 force constants by finite differences in the DFT code, 2 runs (104 to 107 atoms): 3,562 to 7,014 s each on 32 vCPUs (Intel Xeon).", "r²SCAN+rVV10 force constants by finite differences in the DFT code (3 atoms): 111 s on 8 vCPUs (Intel Xeon)."]}